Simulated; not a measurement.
{"formula": "AuGe2", "space_group": "Pnnm", "property": "optical response and colour of a metal", "method": {"name": "r²SCAN", "program": "dft", "known_error": "In our tests on 21 metals, its reflectance near 633 nm missed the measured one by 4 percentage points in the median, but by 19 to 28 in copper, TiN and AuAl₂, and in an earlier test by 38 in VN."}, "notes": ["The spectrum is that of independent particles, without local fields or spin–orbit coupling. The free electrons' damping isn't calculated, but taken as 0.1 eV. The transitions between bands are smeared by 0.1 eV, and their lifetimes, which would smooth peaks and dips, are left out.", "A reflectance is a flat surface's at normal incidence, and the colour is that of its mirror reflection in daylight. They and ε are means over polarisations. The film is free-standing and has that mean ε, and the sunlight is AM1.5G. The sphere is far smaller than the wavelength, and a value for a range is a mean over photon energy.", "r²SCAN puts the filled d bands of Au too high, so any transitions from them begin too low, in a true metal by some tenths of an eV.", "The lowest plasmon is taken as the first energy at which ε₁ rises through zero with an ε₂ under 2, or under 5 if that zero is sharp. The strongest peak of energy loss can lie far higher. Over 8 eV ε₁ often grazes zero, so the plasmon can be many eV wide, and another zero could have counted. Its energy hasn't been tested against measurement."], "values": {"unscreened_plasma_energy_of_free_electrons_eV": 5.71, "least_unscreened_plasma_energy_over_polarisations_eV": 3.82, "polarisation_of_plasmon_and_onset": "along c", "lowest_plasmon_eV": 16.02, "interband_onset_eV": null, "reflectance_percent": {"450 nm": 66, "550 nm": 60, "633 nm": 59, "650 nm": 59}, "permittivity_at_633_nm": {"ε1": 6.4, "ε2": 30}, "interband_ε2": {"0.5 eV": 32, "0.75 eV": 22, "1 eV": 21, "1.25 eV": 21, "1.5 eV": 25, "2 eV": 29, "3 eV": 23, "5 eV": 4.8}, "colour_CIELAB": {"L*": 82, "a*": 1, "b*": -5, "C*": 5}, "sunlight_absorbed_by_an_opaque_piece_percent": 38, "daylight_through_a_10_nm_film_percent": 13, "width_of_hyperbolic_range_eV": 0.0, "absorption_of_a_small_sphere_in_water_um2_per_um3": {"400 to 700 nm": 8.6, "700 to 1350 nm": 4.6}, "mean_interband_ε2_from_800_to_2500_nm": 23}, "structure": {"cell": {"a": 5.201, "b": 6.435, "c": 3.563}, "sites": [["Au", "2a", 0, 0, 0], ["Ge", "4g", 0.1763, 0.3696, 0]], "relaxed_in": "r²SCAN", "starting_structure": "a calculated one from the Alexandria database"}, "ground_state": {"method": "r²SCAN", "program": "dft", "energy_above_hull_meV_per_atom": 83, "magnetic_order": "none"}, "notes_on_the_results": {"notes": ["The free electrons' plasma energy is 5.71 eV (6.2 along a, 3.8 along b and 6.7 along c). The plasmon is given for light polarised along c, where the crystal conducts best. That polarisation's ε₁ first rises through zero at 1.29 eV, but with an ε₂ of 22 that is too damped to count as a plasmon. The lowest zero that is sharp, or has little loss, is the plasmon at 16.02 eV.", "Up to 8 eV, the mean ε₂ of the transitions between bands has a local peak of 34 at 2.5 eV. For light polarised along c, the ε₂ of the transitions between bands is already over 1 at 0.3 eV, the lowest energy that is looked at, so no onset is given. A clear window, in which it stays under 1 just above the plasmon, is looked for only where the plasmon lies under 5 eV.", "At 633 nm, by axis, ε is 2.0 + 29i along a, 21 + 34i along b and −4.0 + 27i along c. Depending on the polarisation, it reflects 58% along a, 57% along b and 61% along c, a contrast of 4 points.", "The absorption of a small sphere of it in water has no strong, clear peak between 0.5 and 5 eV, but rises to 108 μm² per μm³ by 5 eV. The sphere's plasmon needs ε₁ near −3.5 and a small ε₂.", "From 1.72 eV to 2.51 eV, ε₁ is negative for one polarisation and positive for another, and that is the widest of several such stretches. But to count as hyperbolic it has to be larger in size than ε₂ in both, and no such range is 0.05 eV wide. Within that stretch it comes nearest at 2.16 eV, where ε is 1.8 + 29i along a, 19 + 39i along b and −4.7 + 24i along c."]}, "run_times": {"this_property": ["r²SCAN single point with independent-particle optics (6 atoms, 480 k-points, 240-point k-mesh for the optics, 83 bands, k·p interpolation between the k-points): 65 s on 4 vCPUs (AMD EPYC)."]}}